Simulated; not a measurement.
{"formula": "Sr2In3Al", "space_group": "Cm", "property": "electric field gradients and quadrupole couplings", "method": {"name": "r²SCAN", "program": "dft", "known_error": "In our tests on 74 crystals, 83 quadrupole couplings of various elements lay typically 10% from the measured ones, and within 25% four times in five, though small ones can be far off."}, "notes": ["The gradients are for atoms at rest. Vzz is the tensor's principal value of largest size. A coupling is the size of eQVzz/h, for the isotope's tabulated quadrupole moment Q (Stone, IAEA, INDC(NDS)-0833, 2021). A site's number counts its element's sites in the structure's order.", "Spin–orbit coupling is left out, which can move the gradients at and beside In. In our tests it moved some heavy elements' by next to nothing, and Bi's in Bi₂Se₃ by over half."], "caution": "The crystal's structure or ground state is in some doubt; see the notes after the results.", "values": {"sites": {"Sr1": {"Vzz_1e21_V_per_m2": 2.12, "asymmetry": 0.07, "isotope": "87Sr", "quadrupole_coupling_size_MHz": 15.6, "highest_NQR_line_MHz": 2.6}, "Sr2": {"Vzz_1e21_V_per_m2": 1.4, "asymmetry": 0.15, "isotope": "87Sr", "quadrupole_coupling_size_MHz": 10.3, "highest_NQR_line_MHz": 1.72}, "In1": {"Vzz_1e21_V_per_m2": 4.45, "asymmetry": 0.05, "isotope": "115In", "quadrupole_coupling_size_MHz": 83.0, "highest_NQR_line_MHz": 13.8}, "In2": {"Vzz_1e21_V_per_m2": -3.88, "asymmetry": 0.74, "isotope": "115In", "quadrupole_coupling_size_MHz": 72.3, "highest_NQR_line_MHz": 11.5}, "In3": {"Vzz_1e21_V_per_m2": -2.36, "asymmetry": 0.14, "isotope": "115In", "quadrupole_coupling_size_MHz": 44.1, "highest_NQR_line_MHz": 7.34}, "Al": {"Vzz_1e21_V_per_m2": -0.52, "asymmetry": 0.1, "Vzz_axis": "at 32° to its shortest bond (to In)", "isotope": "27Al", "quadrupole_coupling_size_MHz": 1.83, "highest_NQR_line_MHz": 0.548}}}, "structure": {"cell": {"a": 11.653, "b": 5.027, "c": 8.132, "beta": 133.9}, "sites": [["Sr", "2a", 0, 0, 0], ["Sr", "2a", 0.0887, 0, 0.5905], ["In", "2a", 0.3757, 0, 0.5647], ["In", "2a", 0.3933, 0, 0.1974], ["In", "2a", 0.706, 0, 0.0261], ["Al", "2a", 0.7081, 0, 0.3912]], "relaxed_in": "r²SCAN", "starting_structure": "a calculated one from the Alexandria database"}, "ground_state": {"method": "r²SCAN", "program": "dft", "energy_above_hull_meV_per_atom": 21, "magnetic_order": "none"}, "notes_on_the_results": {"notes": ["By Löwdin's projections, Al's p orbital along the axis of Vzz holds 0.75 electrons, and the two across it 0.71 each on average. These counts move charge from anions to cations, so they compare only between sites with like neighbours, and to about 0.03 electron. In our tests an imbalance of under 0.2 electron followed the gradient poorly.", "At Sr1, Sr2, In1, In2 and In3, a coarser mesh of k-points may change the gradient by up to a quarter, or by 0.04 × 10²¹ V/m² where it is small.", "The remaining notes are on the crystal's structure and ground state.", "Another structure of this formula, one from the Materials Project in space group P3m1, lies 5 meV per atom below the crystal."]}, "run_times": {"this_property": ["r²SCAN single point with electric field gradients, 2 runs (6 atoms): 19 s (1,215 k-points) and 32 s (2,400 k-points) on 16 vCPUs (AMD EPYC).", "r²SCAN single point (6 atoms, 540 k-points): 34 s on 4 vCPUs (AMD EPYC).", "Together these used 16 vCPU-minutes."]}}